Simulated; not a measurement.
{"formula": "Ca4Pd", "space_group": "I4_1/amd", "property": "optical response and colour of a metal", "method": {"name": "r²SCAN", "program": "dft", "known_error": "In our tests on 21 metals, its reflectance near 633 nm missed the measured one by 4 percentage points in the median, but by 19 to 28 in copper, TiN and AuAl₂, and in an earlier test by 38 in VN."}, "notes": ["The spectrum is that of independent particles, without local fields or spin–orbit coupling. The free electrons' damping isn't calculated, but taken as 0.1 eV. The transitions between bands are smeared by 0.1 eV, and their lifetimes, which would smooth peaks and dips, are left out.", "A reflectance is a flat surface's at normal incidence, and the colour is that of its mirror reflection in daylight. They and ε are means over polarisations. The film is free-standing and has that mean ε, and the sunlight is AM1.5G. The sphere is far smaller than the wavelength, and a value for a range is a mean over photon energy.", "The lowest plasmon is taken as the first energy at which ε₁ rises through zero with an ε₂ under 2, or under 5 if that zero is sharp. The strongest peak of energy loss can lie far higher. Over 8 eV ε₁ often grazes zero, so the plasmon can be many eV wide, and another zero could have counted. Its energy hasn't been tested against measurement."], "structure": {"origin_choice": 2, "cell": {"a": 9.227, "c": 8.317}, "sites": [["Ca", "16h", 0, 0.0506, 0.2027], ["Pd", "4a", 0, 0.75, 0.125]], "relaxed_in": "r²SCAN", "starting_structure": "a calculated one, made by putting other elements into a structure from the Materials Project or the Crystallography Open Database and relaxing it with the learned potential PET-OMat"}, "values": {"unscreened_plasma_energy_of_free_electrons_eV": 2.88, "polarisation_of_plasmon_and_onset": "none, as they are those of the mean ε", "lowest_plasmon_eV": 8.95, "interband_onset_eV": null, "reflectance_percent": {"450 nm": 56, "550 nm": 68, "633 nm": 75, "650 nm": 76}, "permittivity_at_633_nm": {"ε1": -8.5, "ε2": 4.7}, "interband_ε2": {"0.5 eV": 71, "0.75 eV": 56, "1 eV": 28, "1.25 eV": 16, "1.5 eV": 9.7, "2 eV": 4.3, "3 eV": 2.0, "5 eV": 2.4}, "plasmonic_quality_−ε1/ε2_at_633_nm": 1.8, "colour_CIELAB": {"L*": 86, "a*": 1, "b*": 11, "C*": 11}, "sunlight_absorbed_by_an_opaque_piece_percent": 29, "daylight_through_a_10_nm_film_percent": 61, "width_of_hyperbolic_range_eV": 0.0, "absorption_of_a_small_sphere_in_water_um2_per_um3": {"400 to 700 nm": 67, "700 to 1350 nm": 5.2}, "mean_interband_ε2_from_800_to_2500_nm": 33}, "ground_state": {"method": "r²SCAN", "program": "dft", "energy_above_hull_meV_per_atom": 21, "magnetic_order": "none"}, "notes_on_the_results": {"notes": ["The free electrons' plasma energy is 2.88 eV (2.8 across c and 3.0 along c). The mean ε₁ first rises through zero at 4.70 eV, but with an ε₂ of 2.5 that is too damped to count as a plasmon. With such a loss a zero counts only if its width is under a fifth of its energy, and this one's width is more than that energy. The lowest zero that is sharp, or has little loss, is the plasmon at 8.95 eV.", "Up to 8 eV, the mean ε₂ of the transitions between bands has local peaks of 3.3 at 3.6 eV and 3.4 at 5.4 eV. It is already over 1 at 0.3 eV, the lowest energy that is looked at, so no onset is given. A clear window, in which it stays under 1 just above the plasmon, is looked for only where the plasmon lies under 5 eV.", "At 633 nm, depending on the polarisation, it reflects 73% across c and 79% along c, a contrast of 6 points.", "Between 0.5 and 5 eV, a small sphere of it in water absorbs with its most prominent peak at 2.87 eV, where its cross-section for each volume is 112 μm² per μm³ and ε is −2.6 + 2.4i for the polarisation that absorbs most. The sphere's plasmon needs ε₁ near −3.5 and a small ε₂.", "From 4.73 eV to 4.93 eV, ε₁ is negative for one polarisation and positive for another, and that is the widest of several such stretches. But to count as hyperbolic it has to be larger in size than ε₂ in both, and no such range is 0.05 eV wide. Within that stretch it comes nearest at 4.89 eV, where ε is 0.13 + 2.6i across c and −0.14 + 2.2i along c."]}, "run_times": {"this_property": ["r²SCAN single point with independent-particle optics (10 atoms, 192 k-points, 204 bands, k·p interpolation between the k-points): 2.1 min on 4 vCPUs (AMD EPYC)."]}}